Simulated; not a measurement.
{"formula": "B13N2", "space_group": "R-3m", "property": "electric field gradients and quadrupole couplings", "method": {"name": "r²SCAN", "program": "dft", "known_error": "In our tests on 74 crystals, none a known magnet or with a U, 83 quadrupole couplings lay typically 10% from the measured ones, but small ones can be far off, and in four salts with nearly degenerate d orbitals Fe's Mössbauer splittings were mostly 1.6 to 3 times too large."}, "notes": ["The gradients are for atoms at rest. Vzz is the tensor's principal value of largest size. A coupling is the size of eQVzz/h, for the isotope's tabulated quadrupole moment Q (Stone, IAEA, INDC(NDS)-0833, 2021). A site's number counts its element's sites in the structure's order.", "The remaining notes are on the crystal's structure and ground state.", "r²SCAN can give a metal moments that are too large, or that the real one lacks, and can choose the wrong order."], "caution": "Some of these results are doubtful; see the notes after them.", "values": {"sites": {"B1": {"Vzz_1e21_V_per_m2": 4.42, "asymmetry": 0.06, "Vzz_axis": "at 88° to its shortest bond (to N)", "isotope": "11B", "quadrupole_coupling_size_MHz": 4.34, "highest_NQR_line_MHz": 2.17}, "B2": {"Vzz_1e21_V_per_m2": -1.14, "asymmetry": 0.1, "Vzz_axis": "towards a neighbouring B", "isotope": "11B", "quadrupole_coupling_size_MHz": 1.12, "highest_NQR_line_MHz": 0.56}, "B3": {"Vzz_1e21_V_per_m2": 0.79, "asymmetry": 0.4, "Vzz_axis": "towards a neighbouring N", "isotope": "11B", "quadrupole_coupling_size_MHz": 0.778, "highest_NQR_line_MHz": 0.399}, "N": {"Vzz_1e21_V_per_m2": 0.84, "asymmetry": 0.61, "isotope": "14N", "quadrupole_coupling_size_MHz": 0.418, "highest_NQR_line_MHz": 0.376}}}, "structure": {"cell": {"a": 5.479, "c": 12.407}, "sites": [["B", "3a", 0, 0, 0], ["B", "18h", 0.1094, 0.8906, 0.3873], ["B", "18h", 0.161, 0.839, 0.1423], ["N", "6c", 0, 0, 0.1149]], "relaxed_in": "r²SCAN", "starting_structure": "a calculated one from the Materials Project"}, "ground_state": {"method": "r²SCAN", "program": "dft", "energy_above_hull_meV_per_atom": 139, "magnetic_order": "antiferromagnetic"}, "notes_on_the_results": {"notes": ["By Löwdin's projections, B1's p orbital along the axis of Vzz holds 0.34 electrons, and the two across it 0.80 each on average; B2's p orbital along the axis of Vzz holds 0.93 electrons, and the two across it 0.74 each on average; B3's p orbital along the axis of Vzz holds 0.66 electrons, and the two across it 0.80 each on average. These counts move charge from anions to cations, so they compare only between sites with like neighbours, and to about 0.03 electron. They can explain a change of tens of percent in a gradient, but no smaller one.", "At N, a coarser mesh of k-points may change the gradient by up to a quarter, or by 0.04 × 10²¹ V/m² where it is small.", "The gradients are those of the magnetic state, whose order, uneven filling of the orbitals or slight distortion can give a site a gradient or an asymmetry that the structure's symmetry forbids. Where it makes a site's atoms differ, the largest is given. Vzz runs from −1.14 to −1.09 at B2 and from +0.64 to +0.79 at B3. An NQR line leaves out the hyperfine field of that order, which would split it.", "The remaining notes are on the crystal's structure and ground state.", "In its magnetic order, a distortion strains the crystal by up to 2.0% and shifts atoms by up to 0.05 Å, which is averaged out in the structure that is given."]}, "run_times": {"this_property": ["r²SCAN single point with electric field gradients, 2 runs (30 atoms, spin-polarised): 20 s (256 k-points) and 39 s (500 k-points) on 16 vCPUs (AMD EPYC).", "r²SCAN single point (30 atoms, 500 k-points, spin-polarised): 46 s on 16 vCPUs (AMD EPYC).", "Together these used 28 vCPU-minutes."]}}